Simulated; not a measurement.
{"formula": "MoFe14Ga", "space_group": "Cmmm", "property": "electric field gradients and quadrupole couplings", "method": {"name": "r²SCAN", "program": "dft", "known_error": "In our tests on 74 crystals, none a known magnet or with a U, 83 quadrupole couplings lay typically 10% from the measured ones, but small ones can be far off, and in four salts with nearly degenerate d orbitals Fe's Mössbauer splittings were mostly 1.6 to 3 times too large."}, "notes": ["The gradients are for atoms at rest. Vzz is the tensor's principal value of largest size. A coupling is the size of eQVzz/h, for the isotope's tabulated quadrupole moment Q (Stone, IAEA, INDC(NDS)-0833, 2021). A site's number counts its element's sites in the structure's order.", "The gradients are those of the magnetic state, whose order, uneven filling of the orbitals or slight distortion can give a site a gradient or an asymmetry that the structure's symmetry forbids. Where it makes a site's atoms differ, the largest is given. An NQR line leaves out the hyperfine field of that order, which would split it.", "The remaining notes are on the crystal's structure and ground state.", "r²SCAN puts the magnetic metals Cr, Fe and Co too low in energy beside many of their compounds, so one that has been made can seem unstable, most of all where that element is among its competing phases.", "r²SCAN can give a metal moments that are too large, or that the real one lacks, and can choose the wrong order."], "caution": "Some of these results are doubtful; see the notes after them.", "values": {"sites": {"Mo": {"Vzz_1e21_V_per_m2": 5.01, "asymmetry": 0.68, "isotope": "95Mo", "quadrupole_coupling_size_MHz": 2.67, "highest_NQR_line_MHz": 0.744}, "Fe1": {"Vzz_1e21_V_per_m2": 0.35, "asymmetry": 0.95}, "Fe2": {"Vzz_1e21_V_per_m2": 0.66, "asymmetry": 0.63}, "Fe3": {"Vzz_1e21_V_per_m2": 4.56, "asymmetry": 0.87}, "Fe4": {"Vzz_1e21_V_per_m2": -0.4, "asymmetry": 0.98}, "Fe5": {"Vzz_1e21_V_per_m2": 2.08, "asymmetry": 0.37}, "Fe6": {"Vzz_1e21_V_per_m2": 2.5, "asymmetry": 0.67}, "Ga": {"Vzz_1e21_V_per_m2": 1.97, "asymmetry": 0.81, "Vzz_axis": "along c", "isotope": "69Ga", "quadrupole_coupling_size_MHz": 8.13, "highest_NQR_line_MHz": 4.49}}}, "structure": {"cell": {"a": 5.828, "b": 8.135, "c": 8.141}, "sites": [["Mo", "2a", 0, 0, 0], ["Fe", "2c", 0.5, 0, 0.5], ["Fe", "2d", 0, 0, 0.5], ["Fe", "4e", 0.25, 0.25, 0], ["Fe", "4f", 0.25, 0.25, 0.5], ["Fe", "8n", 0, 0.252, 0.2507], ["Fe", "8o", 0.2479, 0, 0.2572], ["Ga", "2b", 0.5, 0, 0]], "relaxed_in": "r²SCAN", "starting_structure": "a calculated one from the Alexandria database"}, "ground_state": {"method": "r²SCAN", "program": "dft", "energy_above_hull_meV_per_atom": 51, "magnetic_order": "ferrimagnetic"}, "notes_on_the_results": {"notes": ["By Löwdin's projections, Ga's p orbital along the axis of Vzz holds 1.02 electrons, and the two across it 1.02 each on average. These counts move charge from anions to cations, so they compare only between sites with like neighbours, and to about 0.03 electron. In our tests an imbalance of under 0.2 electron followed the gradient poorly.", "At Mo, Fe1, Fe2, Fe3, Fe4, Fe5 and Fe6, a coarser mesh of k-points may change the gradient by up to a quarter, or by 0.04 × 10²¹ V/m² where it is small.", "Where the asymmetry is near 1, Vzz's sign and axis say little."]}, "run_times": {"this_property": ["r²SCAN single point with electric field gradients, 2 runs (16 atoms, spin-polarised): 67 s (500 k-points) and 77 s (968 k-points) on 16 vCPUs (AMD EPYC).", "r²SCAN single point (16 atoms, 1,024 k-points, spin-polarised): 3.5 min on 16 vCPUs (Intel Xeon).", "Together these used 94 vCPU-minutes."]}}